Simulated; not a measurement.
{"formula": "Pt2AlCrO8", "space_group": "Immm", "property": "magnetocrystalline anisotropy and orbital moments", "method": {"name": "r²SCAN with spin–orbit coupling, by second variation with a local stand-in for r²SCAN's exchange–correlation kernel in the spins' response", "program": "dft", "known_error": "On 20 ferromagnetic metals in our tests, given their measured structures and orders, it had the measured easy direction for 15 and the anisotropy constant within a factor of two for 10, but another order can reverse its sign."}, "notes": ["These values belong to the calculated collinear order, which may well not be the real one, and another order would have others.", "The finest k-mesh has 2,744 points, with 76 empty bands and a smearing of 0.1 eV.", "An element's sites are numbered as they come in the structure.", "The remaining notes are on the crystal's structure and ground state.", "Without a U, r²SCAN can turn an insulating oxide or halide with moments into a metal.", "r²SCAN can give a metal moments that are too large, or that the real one lacks, and can choose the wrong order."], "caution": "The crystal's structure or ground state is in some doubt; see the notes after the results.", "structure": {"cell": {"a": 6.036, "b": 6.28, "c": 6.328}, "sites": [["Pt", "4e", 0.2486, 0, 0], ["Al", "2c", 0.5, 0.5, 0], ["Cr", "2d", 0.5, 0, 0.5], ["O", "4i", 0, 0, 0.2017], ["O", "4j", 0.5, 0, 0.2013], ["O", "8n", 0.2505, 0.3131, 0]], "relaxed_in": "r²SCAN", "starting_structure": "a calculated one, made by putting other elements into a structure from the Materials Project or the Crystallography Open Database and relaxing it with the learned potential PET-OMat"}, "values": {"anisotropy_constant_MJ_per_m3": null}, "ground_state": {"method": "r²SCAN", "program": "dft", "energy_above_hull_meV_per_atom": 18, "magnetic_order": "ferromagnetic", "kind_of_order_is_decided_in_this_method": false}, "notes_on_the_results": {"notes": ["None of the figures below is given as a value, since it is an oxide or a halide that comes out as a metal, which is often false and then spoils the anisotropy.", "Spin–orbit coupling is added to the collinear state by second variation. In r²SCAN the spin moments within atomic spheres are Pt −0.10, Cr 1.67, O1 −0.05, O2 −0.08, O3 −0.07 μB. The net spin moment gives μ₀M = 0.12 T.", "The easiest direction comes out as b. Spins along c cost 0.42 meV per magnetic atom more, and along a, the hardest, 0.75. The barrier between the first two is K = 0.56 MJ/m³, to within about 0.60 from the k-points and their smearing.", "Orbital moments within atomic spheres, in second variation, with the spins along b and then along c, and positive where parallel to the atom's spin: Pt 0.049 and −0.009; Cr −0.034 and −0.028; O1 0.001 and 0.006; O2 0.001 and 0.009; O3 0.007 and 0.002 μB.", "The remaining notes are on the crystal's structure and ground state.", "The magnetic order is undecided, since the lowest states are too close to rank with confidence."]}, "run_times": {"this_property": ["r²SCAN single point with force-theorem magnetic anisotropy, 2 runs (12 atoms, 7×7×7 k-mesh, spin-polarised): 34 s and 61 s (14×14×14 k-mesh for the non-self-consistent bands) on 16 vCPUs (AMD EPYC).", "pymatgen, Ewald sums of magnetic dipoles: 2 s on 4 vCPUs (AMD EPYC).", "Together these used 25 vCPU-minutes."]}}